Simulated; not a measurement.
{"material": "amorphous Ti₀.₈Ga₀.₂O₁.₉ on 4H-SiC", "family": "amorphous insulators on GaN and silicon carbide", "design": {"channel": "4H-SiC", "host": "Ti", "guest": "Ga", "share": 0.2, "nitrogen": 0}, "what": "one periodic stack of amorphous Ti₀.₈Ga₀.₂O₁.₉ and 4H-SiC(0001), with two interfaces", "formula": "Ga6Ti24C120H24O69Si120", "method": "Quenched from the melt with the learned potential PET-MAD, and partly relaxed in r²SCAN with the channel's inner planes held. The barriers use this stack's line-up, HSE06 edges for the channel, and dielectric-dependent PBE0 edges for the vibrating glass. The channel is two mirrored halves, whose backs are capped with hydrogen and face each other across a gap.", "check_against_measurements": {"summary": "Barriers for holes were compared with 18 photoemission values from three groups, mostly of simple oxides on GaN. A change of insulator within one group's values was 0.63 eV off, against 1.03 eV for predicting no change, but among the metal oxides alone it was hardly better than predicting no change. Barriers for electrons failed the same check (1.6 eV off, no better than no change), and oxynitrides, the interface's own dipole and the other properties are unchecked.", "properties": {"barrier for holes": {"bar": "missed, with an error in a change of 0.63 eV, where 0.5 was allowed and predicting no change gives 1.03", "least_change_taken_as_resolved": "0.65 eV"}}, "failed": {"barrier for electrons": "an error in a change of 1.63 eV, against a bar of 0.50 and 1.60 for predicting no change"}}, "known_limit": "Against 12 measured cases on GaN and SiC, ten of this method's conduction edges were within about 0.8 eV, as often high as low. MgO's was about 3 eV too low, and that of an oxide of Al and Ti 1.5 eV too high. So a change in the barrier for electrons between insulators was no better than predicting none.", "caveats": ["By our own rule, a cell is partly crystallised if its cations' strongest Bragg peak is over half a perfect crystal's. Glassy ones have 0.15 to 0.4 of it, and some lie between.", "The hybrid's gaps of these glasses can miss those of real films by about 2 eV either way. Silica's is 9.9 eV against a measured 8.9 (Afanas'ev and Stesmans, 2000), and MgO's barriers on GaN are 2.3 eV for holes and 0.1 for electrons, against a measured 1.2 and 2.8 (Supardan and colleagues, 2019)."], "quench_ps": 13.8, "partly_crystallised": false, "strongest_bragg_peak_of_the_cations": 0.253, "barriers_ev": {"electrons": -0.286, "holes": 1.982}, "r2scan_gap_at_one_k_point_ev": 1.906, "largest_force_left_ev_angstrom": 0.071, "structure_from_learned_potential": {"lattice_angstrom": [[9.228, 5.328, 0.0], [-9.228, 5.328, 0.0], [0.0, 0.0, 42.642]], "sites_fractional": [["Si", 0.0009, 0.504, 0.6412], ["Si", 0.1733, 0.8357, 0.6427], ["Si", 0.0026, 0.002, 0.6424], ["Si", 0.1695, 0.3366, 0.6417], ["Si", 0.3322, 0.6663, 0.6422], ["Si", 0.3339, 0.1692, 0.6439], ["Si", 0.4996, 0.5007, 0.6424], ["Si", 0.6675, 0.8356, 0.6434], ["Si", 0.5003, 0.0035, 0.6421], ["Si", 0.6719, 0.3362, 0.6431], ["Si", 0.8312, 0.6676, 0.6425], ["Si", 0.8309, 0.1655, 0.6437], ["C", 0.1678, 0.6682, 0.6269], ["C", 0.3342, 0.0045, 0.6278], ["C", 0.1688, 0.1688, 0.6277], ["C", 0.3352, 0.5024, 0.6271], ["C", 0.4999, 0.835, 0.6286], ["C", 0.5025, 0.334, 0.6289], ["C", 0.6657, 0.6682, 0.6282], ["C", 0.8348, 0.0011, 0.6283], ["C", 0.6676, 0.1687, 0.6276], ["C", 0.8336, 0.5022, 0.6273], ["C", 0.0021, 0.8335, 0.629], ["C", 0.9999, 0.3343, 0.6289], ["Si", 0.1668, 0.667, 0.5832], ["Si", 0.3334, 0.0012, 0.5837], ["Si", 0.1672, 0.1669, 0.5836], ["Si", 0.3337, 0.5005, 0.5833], ["Si", 0.5, 0.8336, 0.584], ["Si", 0.5003, 0.3329, 0.5841], ["Si", 0.6663, 0.6669, 0.5838], ["Si", 0.8334, 0.0002, 0.584], ["Si", 0.6668, 0.1672, 0.5837], ["Si", 0.833, 0.5002, 0.5834], ["Si", 0.0004, 0.8331, 0.5841], ["Si", 0.9997, 0.3332, 0.584], ["C", 0.1667, 0.5, 0.569], ["C", 0.3333, 0.8333, 0.569], ["C", 0.1667, 1.0, 0.569], ["C", 0.3333, 0.3333, 0.569], ["C", 0.5, 0.6667, 0.569], ["C", 0.5, 0.1667, 0.569], ["C", 0.6667, 0.5, 0.569], ["C", 0.8333, 0.8333, 0.569], ["C", 0.6667, 1.0, 0.569], ["C", 0.8333, 0.3333, 0.569], ["C", 0.0, 0.6667, 0.569], ["C", 0.0, 0.1667, 0.569], ["Si", 0.1667, 0.5, 0.5246], ["Si", 0.3333, 0.8333, 0.5246], ["Si", 0.1667, 1.0, 0.5246], ["Si", 0.3333, 0.3333, 0.5246], ["Si", 0.5, 0.6667, 0.5246], ["Si", 0.5, 0.1667, 0.5246], ["Si", 0.6667, 0.5, 0.5246], ["Si", 0.8333, 0.8333, 0.5246], ["Si", 0.6667, 1.0, 0.5246], ["Si", 0.8333, 0.3333, 0.5246], ["Si", 0.0, 0.6667, 0.5246], ["Si", 0.0, 0.1667, 0.5246], ["C", 0.1667, 0.6667, 0.5098], ["C", 0.3333, 0.0, 0.5098], ["C", 0.1667, 0.1667, 0.5098], ["C", 0.3333, 0.5, 0.5098], ["C", 0.5, 0.8333, 0.5098], ["C", 0.5, 0.3333, 0.5098], ["C", 0.6667, 0.6667, 0.5098], ["C", 0.8333, 0.0, 0.5098], ["C", 0.6667, 0.1667, 0.5098], ["C", 0.8333, 0.5, 0.5098], ["C", 0.0, 0.8333, 0.5098], ["C", 0.0, 0.3333, 0.5098], ["Si", 0.1667, 0.6667, 0.4655], ["Si", 0.3333, 0.0, 0.4655], ["Si", 0.1667, 0.1667, 0.4655], ["Si", 0.3333, 0.5, 0.4655], ["Si", 0.5, 0.8333, 0.4655], ["Si", 0.5, 0.3333, 0.4655], ["Si", 0.6667, 0.6667, 0.4655], ["Si", 0.8333, 0.0, 0.4655], ["Si", 0.6667, 0.1667, 0.4655], ["Si", 0.8333, 0.5, 0.4655], ["Si", 0.0, 0.8333, 0.4655], ["Si", 0.0, 0.3333, 0.4655], ["C", 1.0, 0.5, 0.4509], ["C", 0.1667, 0.8333, 0.4509], ["C", 0.0, 0.0, 0.4509], ["C", 0.1667, 0.3333, 0.4509], ["C", 0.3333, 0.6667, 0.4509], ["C", 0.3333, 0.1667, 0.4509], ["C", 0.5, 0.5, 0.4509], ["C", 0.6667, 0.8333, 0.4509], ["C", 0.5, 1.0, 0.4509], ["C", 0.6667, 0.3333, 0.4509], ["C", 0.8333, 0.6667, 0.4509], ["C", 0.8333, 0.1667, 0.4509], ["Si", 1.0, 0.5, 0.4065], ["Si", 0.1667, 0.8333, 0.4065], ["Si", 0.0, 0.0, 0.4065], ["Si", 0.1667, 0.3333, 0.4065], ["Si", 0.3333, 0.6667, 0.4065], ["Si", 0.3333, 0.1667, 0.4065], ["Si", 0.5, 0.5, 0.4065], ["Si", 0.6667, 0.8333, 0.4065], ["Si", 0.5, 1.0, 0.4065], ["Si", 0.6667, 0.3333, 0.4065], ["Si", 0.8333, 0.6667, 0.4065], ["Si", 0.8333, 0.1667, 0.4065], ["C", 0.1667, 0.6667, 0.3917], ["C", 0.3333, 0.0, 0.3917], ["C", 0.1667, 0.1667, 0.3917], ["C", 0.3333, 0.5, 0.3917], ["C", 0.5, 0.8333, 0.3917], ["C", 0.5, 0.3333, 0.3917], ["C", 0.6667, 0.6667, 0.3917], ["C", 0.8333, 0.0, 0.3917], ["C", 0.6667, 0.1667, 0.3917], ["C", 0.8333, 0.5, 0.3917], ["C", 0.0, 0.8333, 0.3917], ["C", 0.0, 0.3333, 0.3917], ["H", 0.1667, 0.6667, 0.3666], ["H", 0.3333, 0.0, 0.3666], ["H", 0.1667, 0.1667, 0.3666], ["H", 0.3333, 0.5, 0.3666], ["H", 0.5, 0.8333, 0.3666], ["H", 0.5, 0.3333, 0.3666], ["H", 0.6667, 0.6667, 0.3666], ["H", 0.8333, 0.0, 0.3666], ["H", 0.6667, 0.1667, 0.3666], ["H", 0.8333, 0.5, 0.3666], ["H", 0.0, 0.8333, 0.3666], ["H", 0.0, 0.3333, 0.3666], ["Si", 0.9965, 0.5013, 0.9995], ["Si", 0.1631, 0.8339, 0.9992], ["Si", 0.9982, 0.0039, 0.0005], ["Si", 0.1638, 0.3386, 0.0011], ["Si", 0.3305, 0.6659, 0.9998], ["Si", 0.3281, 0.1659, 0.0001], ["Si", 0.4938, 0.5017, 0.9984], ["Si", 0.6675, 0.8348, 1.0], ["Si", 0.4976, 0.0028, 0.0002], ["Si", 0.6655, 0.3332, 0.9998], ["Si", 0.83, 0.6673, 1.0], ["Si", 0.8282, 0.1659, 0.0005], ["C", 0.1638, 0.6678, 0.0141], ["C", 0.3292, 0.9997, 0.0146], ["C", 0.165, 0.1705, 0.0148], ["C", 0.3304, 0.5011, 0.0156], ["C", 0.4986, 0.8346, 0.0137], ["C", 0.4969, 0.3342, 0.0131], ["C", 0.6626, 0.6658, 0.0141], ["C", 0.8321, 0.0019, 0.0154], ["C", 0.664, 0.1666, 0.0155], ["C", 0.8314, 0.5008, 0.0148], ["C", 0.9985, 0.8361, 0.0144], ["C", 0.9955, 0.3346, 0.0144], ["Si", 0.166, 0.6668, 0.0587], ["Si", 0.3324, 0.9998, 0.0589], ["Si", 0.1666, 0.1674, 0.0591], ["Si", 0.3331, 0.5002, 0.0593], ["Si", 0.4999, 0.8335, 0.0586], ["Si", 0.4995, 0.3337, 0.0583], ["Si", 0.6657, 0.6662, 0.0586], ["Si", 0.8331, 0.0002, 0.0593], ["Si", 0.6663, 0.1666, 0.0593], ["Si", 0.8332, 0.5001, 0.0589], ["Si", 0.9999, 0.8339, 0.0588], ["Si", 0.9991, 0.3338, 0.059], ["C", 0.1667, 0.5, 0.0737], ["C", 0.3333, 0.8333, 0.0737], ["C", 0.1667, 1.0, 0.0737], ["C", 0.3333, 0.3333, 0.0737], ["C", 0.5, 0.6667, 0.0737], ["C", 0.5, 0.1667, 0.0737], ["C", 0.6667, 0.5, 0.0737], ["C", 0.8333, 0.8333, 0.0737], ["C", 0.6667, 1.0, 0.0737], ["C", 0.8333, 0.3333, 0.0737], ["C", 0.0, 0.6667, 0.0737], ["C", 0.0, 0.1667, 0.0737], ["Si", 0.1667, 0.5, 0.1181], ["Si", 0.3333, 0.8333, 0.1181], ["Si", 0.1667, 1.0, 0.1181], ["Si", 0.3333, 0.3333, 0.1181], ["Si", 0.5, 0.6667, 0.1181], ["Si", 0.5, 0.1667, 0.1181], ["Si", 0.6667, 0.5, 0.1181], ["Si", 0.8333, 0.8333, 0.1181], ["Si", 0.6667, 1.0, 0.1181], ["Si", 0.8333, 0.3333, 0.1181], ["Si", 0.0, 0.6667, 0.1181], ["Si", 0.0, 0.1667, 0.1181], ["C", 0.1667, 0.6667, 0.1329], ["C", 0.3333, 0.0, 0.1329], ["C", 0.1667, 0.1667, 0.1329], ["C", 0.3333, 0.5, 0.1329], ["C", 0.5, 0.8333, 0.1329], ["C", 0.5, 0.3333, 0.1329], ["C", 0.6667, 0.6667, 0.1329], ["C", 0.8333, 0.0, 0.1329], ["C", 0.6667, 0.1667, 0.1329], ["C", 0.8333, 0.5, 0.1329], ["C", 0.0, 0.8333, 0.1329], ["C", 0.0, 0.3333, 0.1329], ["Si", 0.1667, 0.6667, 0.1772], ["Si", 0.3333, 0.0, 0.1772], ["Si", 0.1667, 0.1667, 0.1772], ["Si", 0.3333, 0.5, 0.1772], ["Si", 0.5, 0.8333, 0.1772], ["Si", 0.5, 0.3333, 0.1772], ["Si", 0.6667, 0.6667, 0.1772], ["Si", 0.8333, 0.0, 0.1772], ["Si", 0.6667, 0.1667, 0.1772], ["Si", 0.8333, 0.5, 0.1772], ["Si", 0.0, 0.8333, 0.1772], ["Si", 0.0, 0.3333, 0.1772], ["C", 1.0, 0.5, 0.1918], ["C", 0.1667, 0.8333, 0.1918], ["C", 0.0, 0.0, 0.1918], ["C", 0.1667, 0.3333, 0.1918], ["C", 0.3333, 0.6667, 0.1918], ["C", 0.3333, 0.1667, 0.1918], ["C", 0.5, 0.5, 0.1918], ["C", 0.6667, 0.8333, 0.1918], ["C", 0.5, 1.0, 0.1918], ["C", 0.6667, 0.3333, 0.1918], ["C", 0.8333, 0.6667, 0.1918], ["C", 0.8333, 0.1667, 0.1918], ["Si", 1.0, 0.5, 0.2362], ["Si", 0.1667, 0.8333, 0.2362], ["Si", 0.0, 0.0, 0.2362], ["Si", 0.1667, 0.3333, 0.2362], ["Si", 0.3333, 0.6667, 0.2362], ["Si", 0.3333, 0.1667, 0.2362], ["Si", 0.5, 0.5, 0.2362], ["Si", 0.6667, 0.8333, 0.2362], ["Si", 0.5, 1.0, 0.2362], ["Si", 0.6667, 0.3333, 0.2362], ["Si", 0.8333, 0.6667, 0.2362], ["Si", 0.8333, 0.1667, 0.2362], ["C", 0.1667, 0.6667, 0.251], ["C", 0.3333, 0.0, 0.251], ["C", 0.1667, 0.1667, 0.251], ["C", 0.3333, 0.5, 0.251], ["C", 0.5, 0.8333, 0.251], ["C", 0.5, 0.3333, 0.251], ["C", 0.6667, 0.6667, 0.251], ["C", 0.8333, 0.0, 0.251], ["C", 0.6667, 0.1667, 0.251], ["C", 0.8333, 0.5, 0.251], ["C", 0.0, 0.8333, 0.251], ["C", 0.0, 0.3333, 0.251], ["H", 0.1667, 0.6667, 0.2761], ["H", 0.3333, 0.0, 0.2761], ["H", 0.1667, 0.1667, 0.2761], ["H", 0.3333, 0.5, 0.2761], ["H", 0.5, 0.8333, 0.2761], ["H", 0.5, 0.3333, 0.2761], ["H", 0.6667, 0.6667, 0.2761], ["H", 0.8333, 0.0, 0.2761], ["H", 0.6667, 0.1667, 0.2761], ["H", 0.8333, 0.5, 0.2761], ["H", 0.0, 0.8333, 0.2761], ["H", 0.0, 0.3333, 0.2761], ["Ti", 0.3465, 0.0839, 0.8038], ["Ti", 0.1819, 0.6548, 0.7086], ["O", 0.6081, 0.8017, 0.8572], ["O", 0.6214, 0.7166, 0.8048], ["O", 0.4807, 0.4804, 0.6806], ["Ti", 0.0837, 0.771, 0.7666], ["O", 0.0259, 0.69, 0.724], ["O", 0.1622, 0.5076, 0.9083], ["O", 0.4638, 0.6788, 0.907], ["O", 0.345, 0.8667, 0.908], ["Ti", 0.5172, 0.8611, 0.8902], ["Ti", 0.3293, 0.3424, 0.7034], ["O", 0.8715, 0.9149, 0.9033], ["O", 0.8858, 0.9514, 0.7388], ["O", 0.1362, 0.7497, 0.8592], ["Ti", 0.6995, 0.8522, 0.7238], ["O", 0.0116, 0.408, 0.8482], ["Ti", 0.8283, 0.533, 0.7945], ["O", 0.014, 0.0056, 0.6804], ["O", 0.7474, 0.0288, 0.7972], ["O", 0.5049, 0.1576, 0.9118], ["O", 0.312, 0.6532, 0.6803], ["O", 0.8444, 0.5784, 0.8368], ["Ti", 0.9204, 0.2642, 0.8225], ["O", 0.2303, 0.0318, 0.9009], ["Ti", 0.345, 0.9785, 0.714], ["O", 0.1882, 0.3424, 0.6798], ["O", 0.209, 0.9003, 0.797], ["O", 0.8152, 0.456, 0.7439], ["O", 0.4593, 0.9367, 0.8566], ["O", 0.4927, 0.0194, 0.9621], ["Ti", 0.4575, 0.6004, 0.837], ["O", 0.0014, 0.0254, 0.9618], ["Ti", 0.6751, 0.1965, 0.9325], ["O", 0.9005, 0.8686, 0.8433], ["Ga", 0.1474, 0.5702, 0.8687], ["O", 0.1591, 0.8304, 0.9599], ["O", 0.1579, 0.2225, 0.7342], ["O", 0.6688, 0.8359, 0.6814], ["O", 0.3492, 0.1118, 0.847], ["O", 0.2068, 0.8411, 0.6803], ["Ti", 0.0593, 0.0338, 0.7215], ["O", 0.8217, 0.1618, 0.9616], ["O", 0.7993, 0.2131, 0.742], ["O", 0.8498, 0.094, 0.8489], ["O", 0.3005, 0.8088, 0.7344], ["Ga", 0.9866, 0.6696, 0.9418], ["O", 0.8195, 0.3324, 0.7992], ["Ti", 0.237, 0.3307, 0.7735], ["O", 0.8155, 0.6532, 0.6809], ["O", 0.1592, 0.3445, 0.9619], ["O", 0.666, 0.0044, 0.9122], ["O", 0.3027, 0.3254, 0.9123], ["Ti", 0.3006, 0.9339, 0.8701], ["Ga", 0.9695, 0.076, 0.8772], ["Ti", 0.944, 0.728, 0.8622], ["O", 0.6355, 0.4709, 0.7867], ["O", 0.697, 0.3457, 0.6822], ["O", 0.5016, 0.02, 0.6803], ["O", 0.6925, 0.8493, 0.9621], ["Ti", 0.8207, 0.987, 0.9351], ["Ga", 0.0028, 0.36, 0.9295], ["O", 0.3301, 0.1763, 0.6836], ["O", 0.0008, 0.1825, 0.9159], ["O", 0.8131, 0.1572, 0.6814], ["O", 0.0313, 0.5831, 0.7817], ["Ti", 0.3483, 0.0196, 0.9331], ["O", 0.5122, 0.118, 0.7319], ["Ga", 0.6737, 0.1752, 0.704], ["Ga", 0.1628, 0.1876, 0.9398], ["O", 0.302, 0.1459, 0.9612], ["O", 0.9091, 0.7276, 0.7797], ["Ti", 0.3168, 0.2551, 0.8734], ["O", 0.3699, 0.5012, 0.7973], ["O", 0.6728, 0.3221, 0.9622], ["O", 0.9343, 0.6661, 0.9012], ["O", 0.4342, 0.4358, 0.8556], ["Ti", 0.5506, 0.5672, 0.7727], ["Ti", 0.7493, 0.893, 0.8277], ["O", 0.2789, 0.206, 0.7902], ["O", 0.9978, 0.5061, 0.96], ["Ti", 0.3521, 0.5373, 0.9329], ["O", 0.8384, 0.6687, 0.9624], ["O", 0.5146, 0.0993, 0.7929], ["O", 0.8293, 0.3166, 0.9109], ["O", 0.5992, 0.9248, 0.743], ["O", 0.3258, 0.6509, 0.962], ["O", 0.1809, 0.9696, 0.7364], ["O", 0.0006, 0.5225, 0.6799], ["Ti", 0.6509, 0.0795, 0.7695], ["Ti", 0.9551, 0.3926, 0.7589], ["O", 0.3178, 0.6303, 0.8483], ["O", 0.4718, 0.5054, 0.9606], ["O", 0.1088, 0.4844, 0.7329], ["O", 0.1435, 0.1929, 0.8579], ["O", 0.05, 0.3093, 0.7872], ["Ti", 0.8611, 0.5403, 0.7056], ["O", 0.6424, 0.6758, 0.739], ["O", 0.3948, 0.4315, 0.7436]]}, "structure_after_r2scan": {"lattice_angstrom": [[9.228, 5.328, 0.0], [-9.228, 5.328, 0.0], [0.0, 0.0, 42.642]], "sites_fractional": [["Si", 0.0011, 0.5011, 0.6408], ["Si", 0.1741, 0.8331, 0.643], ["Si", 0.0031, 0.9995, 0.6424], ["Si", 0.1694, 0.3336, 0.6417], ["Si", 0.3323, 0.663, 0.642], ["Si", 0.3343, 0.1671, 0.6434], ["Si", 0.4997, 0.4982, 0.6424], ["Si", 0.6682, 0.8328, 0.6436], ["Si", 0.5002, 0.0005, 0.6419], ["Si", 0.6715, 0.333, 0.6431], ["Si", 0.8321, 0.665, 0.6428], ["Si", 0.8314, 0.1634, 0.6436], ["C", 0.168, 0.6659, 0.627], ["C", 0.3344, 0.0019, 0.6279], ["C", 0.1685, 0.1664, 0.6277], ["C", 0.3351, 0.4996, 0.6271], ["C", 0.5004, 0.8324, 0.6288], ["C", 0.5031, 0.3323, 0.6289], ["C", 0.6665, 0.6659, 0.6285], ["C", 0.8352, 0.9989, 0.6285], ["C", 0.6675, 0.1663, 0.6276], ["C", 0.8338, 0.4998, 0.6275], ["C", 0.0027, 0.8312, 0.6292], ["C", 0.0002, 0.3321, 0.6288], ["Si", 0.1668, 0.6667, 0.5832], ["Si", 0.3333, 0.0007, 0.5837], ["Si", 0.1671, 0.1665, 0.5836], ["Si", 0.3337, 0.5001, 0.5833], ["Si", 0.5001, 0.833, 0.584], ["Si", 0.5006, 0.3327, 0.584], ["Si", 0.6664, 0.6665, 0.5839], ["Si", 0.8335, 0.9998, 0.5841], ["Si", 0.6667, 0.1668, 0.5837], ["Si", 0.833, 0.4998, 0.5834], ["Si", 0.0005, 0.8326, 0.5842], ["Si", 0.9999, 0.3327, 0.5839], ["C", 0.1667, 0.5, 0.569], ["C", 0.3333, 0.8333, 0.569], ["C", 0.1667, 1.0, 0.569], ["C", 0.3333, 0.3333, 0.569], ["C", 0.5, 0.6667, 0.569], ["C", 0.5, 0.1667, 0.569], ["C", 0.6667, 0.5, 0.569], ["C", 0.8333, 0.8333, 0.569], ["C", 0.6667, 1.0, 0.569], ["C", 0.8333, 0.3333, 0.569], ["C", 0.0, 0.6667, 0.569], ["C", 0.0, 0.1667, 0.569], ["Si", 0.1667, 0.5, 0.5246], ["Si", 0.3333, 0.8333, 0.5246], ["Si", 0.1667, 1.0, 0.5246], ["Si", 0.3333, 0.3333, 0.5246], ["Si", 0.5, 0.6667, 0.5246], ["Si", 0.5, 0.1667, 0.5246], ["Si", 0.6667, 0.5, 0.5246], ["Si", 0.8333, 0.8333, 0.5246], ["Si", 0.6667, 1.0, 0.5246], ["Si", 0.8333, 0.3333, 0.5246], ["Si", 0.0, 0.6667, 0.5246], ["Si", 0.0, 0.1667, 0.5246], ["C", 0.1667, 0.6667, 0.5098], ["C", 0.3333, 0.0, 0.5098], ["C", 0.1667, 0.1667, 0.5098], ["C", 0.3333, 0.5, 0.5098], ["C", 0.5, 0.8333, 0.5098], ["C", 0.5, 0.3333, 0.5098], ["C", 0.6667, 0.6667, 0.5098], ["C", 0.8333, 0.0, 0.5098], ["C", 0.6667, 0.1667, 0.5098], ["C", 0.8333, 0.5, 0.5098], ["C", 0.0, 0.8333, 0.5098], ["C", 0.0, 0.3333, 0.5098], ["Si", 0.1667, 0.6667, 0.4655], ["Si", 0.3333, 0.0, 0.4655], ["Si", 0.1667, 0.1667, 0.4655], ["Si", 0.3333, 0.5, 0.4655], ["Si", 0.5, 0.8333, 0.4655], ["Si", 0.5, 0.3333, 0.4655], ["Si", 0.6667, 0.6667, 0.4655], ["Si", 0.8333, 0.0, 0.4655], ["Si", 0.6667, 0.1667, 0.4655], ["Si", 0.8333, 0.5, 0.4655], ["Si", 0.0, 0.8333, 0.4655], ["Si", 0.0, 0.3333, 0.4655], ["C", 1.0, 0.5, 0.4509], ["C", 0.1667, 0.8333, 0.4509], ["C", 0.0, 0.0, 0.4509], ["C", 0.1667, 0.3333, 0.4509], ["C", 0.3333, 0.6667, 0.4509], ["C", 0.3333, 0.1667, 0.4509], ["C", 0.5, 0.5, 0.4509], ["C", 0.6667, 0.8333, 0.4509], ["C", 0.5, 1.0, 0.4509], ["C", 0.6667, 0.3333, 0.4509], ["C", 0.8333, 0.6667, 0.4509], ["C", 0.8333, 0.1667, 0.4509], ["Si", 1.0, 0.5, 0.4065], ["Si", 0.1667, 0.8333, 0.4065], ["Si", 0.0, 0.0, 0.4065], ["Si", 0.1667, 0.3333, 0.4065], ["Si", 0.3333, 0.6667, 0.4065], ["Si", 0.3333, 0.1667, 0.4065], ["Si", 0.5, 0.5, 0.4065], ["Si", 0.6667, 0.8333, 0.4065], ["Si", 0.5, 1.0, 0.4065], ["Si", 0.6667, 0.3333, 0.4065], ["Si", 0.8333, 0.6667, 0.4065], ["Si", 0.8333, 0.1667, 0.4065], ["C", 0.1667, 0.6667, 0.3917], ["C", 0.3333, 0.0, 0.3917], ["C", 0.1667, 0.1667, 0.3917], ["C", 0.3333, 0.5, 0.3917], ["C", 0.5, 0.8333, 0.3917], ["C", 0.5, 0.3333, 0.3917], ["C", 0.6667, 0.6667, 0.3917], ["C", 0.8333, 0.0, 0.3917], ["C", 0.6667, 0.1667, 0.3917], ["C", 0.8333, 0.5, 0.3917], ["C", 0.0, 0.8333, 0.3917], ["C", 0.0, 0.3333, 0.3917], ["H", 0.1667, 0.6667, 0.3666], ["H", 0.3333, 0.0, 0.3666], ["H", 0.1667, 0.1667, 0.3666], ["H", 0.3333, 0.5, 0.3666], ["H", 0.5, 0.8333, 0.3666], ["H", 0.5, 0.3333, 0.3666], ["H", 0.6667, 0.6667, 0.3666], ["H", 0.8333, 0.0, 0.3666], ["H", 0.6667, 0.1667, 0.3666], ["H", 0.8333, 0.5, 0.3666], ["H", 0.0, 0.8333, 0.3666], ["H", 0.0, 0.3333, 0.3666], ["Si", 0.9977, 0.5, 0.9997], ["Si", 0.1644, 0.8328, 0.9993], ["Si", 0.9989, 0.0028, 0.0008], ["Si", 0.1655, 0.3375, 0.0014], ["Si", 0.3316, 0.6648, 0.0], ["Si", 0.3291, 0.1638, 0.0001], ["Si", 0.4951, 0.5, 0.9989], ["Si", 0.6684, 0.8337, 0.0001], ["Si", 0.499, 0.002, 0.0002], ["Si", 0.6667, 0.3324, 0.9999], ["Si", 0.8314, 0.6664, 0.9999], ["Si", 0.8291, 0.1647, 0.0006], ["C", 0.1649, 0.6667, 0.0141], ["C", 0.3306, 0.9985, 0.0145], ["C", 0.1663, 0.1695, 0.0149], ["C", 0.3316, 0.5004, 0.0158], ["C", 0.4995, 0.8338, 0.0135], ["C", 0.4979, 0.3327, 0.0131], ["C", 0.6639, 0.665, 0.0141], ["C", 0.8326, 0.0008, 0.0155], ["C", 0.6651, 0.166, 0.0155], ["C", 0.8323, 0.4999, 0.0148], ["C", 0.9995, 0.8353, 0.0144], ["C", 0.9968, 0.3334, 0.0143], ["Si", 0.1662, 0.6666, 0.0587], ["Si", 0.3325, 0.9994, 0.0589], ["Si", 0.1668, 0.1673, 0.0592], ["Si", 0.3333, 0.5001, 0.0594], ["Si", 0.5, 0.8334, 0.0585], ["Si", 0.4996, 0.3333, 0.0583], ["Si", 0.6659, 0.666, 0.0586], ["Si", 0.8331, 0.0, 0.0593], ["Si", 0.6664, 0.1664, 0.0592], ["Si", 0.8332, 0.4998, 0.0589], ["Si", 0.0001, 0.8337, 0.0588], ["Si", 0.9991, 0.3335, 0.059], ["C", 0.1667, 0.5, 0.0737], ["C", 0.3333, 0.8333, 0.0737], ["C", 0.1667, 1.0, 0.0737], ["C", 0.3333, 0.3333, 0.0737], ["C", 0.5, 0.6667, 0.0737], ["C", 0.5, 0.1667, 0.0737], ["C", 0.6667, 0.5, 0.0737], ["C", 0.8333, 0.8333, 0.0737], ["C", 0.6667, 1.0, 0.0737], ["C", 0.8333, 0.3333, 0.0737], ["C", 0.0, 0.6667, 0.0737], ["C", 0.0, 0.1667, 0.0737], ["Si", 0.1667, 0.5, 0.1181], ["Si", 0.3333, 0.8333, 0.1181], ["Si", 0.1667, 1.0, 0.1181], ["Si", 0.3333, 0.3333, 0.1181], ["Si", 0.5, 0.6667, 0.1181], ["Si", 0.5, 0.1667, 0.1181], ["Si", 0.6667, 0.5, 0.1181], ["Si", 0.8333, 0.8333, 0.1181], ["Si", 0.6667, 1.0, 0.1181], ["Si", 0.8333, 0.3333, 0.1181], ["Si", 0.0, 0.6667, 0.1181], ["Si", 0.0, 0.1667, 0.1181], ["C", 0.1667, 0.6667, 0.1329], ["C", 0.3333, 0.0, 0.1329], ["C", 0.1667, 0.1667, 0.1329], ["C", 0.3333, 0.5, 0.1329], ["C", 0.5, 0.8333, 0.1329], ["C", 0.5, 0.3333, 0.1329], ["C", 0.6667, 0.6667, 0.1329], ["C", 0.8333, 0.0, 0.1329], ["C", 0.6667, 0.1667, 0.1329], ["C", 0.8333, 0.5, 0.1329], ["C", 0.0, 0.8333, 0.1329], ["C", 0.0, 0.3333, 0.1329], ["Si", 0.1667, 0.6667, 0.1772], ["Si", 0.3333, 0.0, 0.1772], ["Si", 0.1667, 0.1667, 0.1772], ["Si", 0.3333, 0.5, 0.1772], ["Si", 0.5, 0.8333, 0.1772], ["Si", 0.5, 0.3333, 0.1772], ["Si", 0.6667, 0.6667, 0.1772], ["Si", 0.8333, 0.0, 0.1772], ["Si", 0.6667, 0.1667, 0.1772], ["Si", 0.8333, 0.5, 0.1772], ["Si", 0.0, 0.8333, 0.1772], ["Si", 0.0, 0.3333, 0.1772], ["C", 1.0, 0.5, 0.1918], ["C", 0.1667, 0.8333, 0.1918], ["C", 0.0, 0.0, 0.1918], ["C", 0.1667, 0.3333, 0.1918], ["C", 0.3333, 0.6667, 0.1918], ["C", 0.3333, 0.1667, 0.1918], ["C", 0.5, 0.5, 0.1918], ["C", 0.6667, 0.8333, 0.1918], ["C", 0.5, 1.0, 0.1918], ["C", 0.6667, 0.3333, 0.1918], ["C", 0.8333, 0.6667, 0.1918], ["C", 0.8333, 0.1667, 0.1918], ["Si", 1.0, 0.5, 0.2362], ["Si", 0.1667, 0.8333, 0.2362], ["Si", 0.0, 0.0, 0.2362], ["Si", 0.1667, 0.3333, 0.2362], ["Si", 0.3333, 0.6667, 0.2362], ["Si", 0.3333, 0.1667, 0.2362], ["Si", 0.5, 0.5, 0.2362], ["Si", 0.6667, 0.8333, 0.2362], ["Si", 0.5, 1.0, 0.2362], ["Si", 0.6667, 0.3333, 0.2362], ["Si", 0.8333, 0.6667, 0.2362], ["Si", 0.8333, 0.1667, 0.2362], ["C", 0.1667, 0.6667, 0.251], ["C", 0.3333, 0.0, 0.251], ["C", 0.1667, 0.1667, 0.251], ["C", 0.3333, 0.5, 0.251], ["C", 0.5, 0.8333, 0.251], ["C", 0.5, 0.3333, 0.251], ["C", 0.6667, 0.6667, 0.251], ["C", 0.8333, 0.0, 0.251], ["C", 0.6667, 0.1667, 0.251], ["C", 0.8333, 0.5, 0.251], ["C", 0.0, 0.8333, 0.251], ["C", 0.0, 0.3333, 0.251], ["H", 0.1667, 0.6667, 0.2761], ["H", 0.3333, 0.0, 0.2761], ["H", 0.1667, 0.1667, 0.2761], ["H", 0.3333, 0.5, 0.2761], ["H", 0.5, 0.8333, 0.2761], ["H", 0.5, 0.3333, 0.2761], ["H", 0.6667, 0.6667, 0.2761], ["H", 0.8333, 0.0, 0.2761], ["H", 0.6667, 0.1667, 0.2761], ["H", 0.8333, 0.5, 0.2761], ["H", 0.0, 0.8333, 0.2761], ["H", 0.0, 0.3333, 0.2761], ["Ti", 0.3525, 0.0637, 0.804], ["Ti", 0.1795, 0.6374, 0.7086], ["O", 0.6153, 0.7863, 0.8573], ["O", 0.6298, 0.6943, 0.8053], ["O", 0.4808, 0.4783, 0.6807], ["Ti", 0.0861, 0.7483, 0.7676], ["O", 0.0258, 0.676, 0.7249], ["O", 0.1667, 0.4985, 0.9084], ["O", 0.4696, 0.6712, 0.9078], ["O", 0.3547, 0.8604, 0.9084], ["Ti", 0.5247, 0.8507, 0.8904], ["Ti", 0.3304, 0.3366, 0.7027], ["O", 0.8746, 0.9159, 0.9038], ["O", 0.8904, 0.9322, 0.7394], ["O", 0.1413, 0.7275, 0.859], ["Ti", 0.7049, 0.8302, 0.7236], ["O", 0.0192, 0.3854, 0.8479], ["Ti", 0.8326, 0.5101, 0.7951], ["O", 0.0158, 0.0005, 0.6805], ["O", 0.7497, 0.0058, 0.7975], ["O", 0.5055, 0.1555, 0.9117], ["O", 0.3115, 0.6456, 0.6802], ["O", 0.8463, 0.5452, 0.8374], ["Ti", 0.9274, 0.2446, 0.8214], ["O", 0.2327, 0.0161, 0.9004], ["Ti", 0.3455, 0.9602, 0.7146], ["O", 0.1872, 0.3366, 0.68], ["O", 0.2144, 0.8802, 0.7974], ["O", 0.8209, 0.4342, 0.7428], ["O", 0.4608, 0.9151, 0.8562], ["O", 0.4969, 0.019, 0.962], ["Ti", 0.4669, 0.5805, 0.8373], ["O", 0.0017, 0.0252, 0.9622], ["Ti", 0.6753, 0.1954, 0.9325], ["O", 0.9023, 0.8379, 0.8436], ["Ga", 0.1538, 0.5511, 0.8677], ["O", 0.162, 0.8286, 0.9599], ["O", 0.1602, 0.209, 0.7343], ["O", 0.6707, 0.8296, 0.6817], ["O", 0.3538, 0.0909, 0.847], ["O", 0.208, 0.8346, 0.6807], ["Ti", 0.0636, 0.0212, 0.7214], ["O", 0.8231, 0.1601, 0.9615], ["O", 0.8004, 0.188, 0.7423], ["O", 0.8632, 0.0755, 0.8477], ["O", 0.2991, 0.7913, 0.735], ["Ga", 0.9889, 0.6673, 0.9422], ["O", 0.8269, 0.3132, 0.7983], ["Ti", 0.2439, 0.312, 0.7738], ["O", 0.8201, 0.6497, 0.6813], ["O", 0.1634, 0.3437, 0.962], ["O", 0.6687, 0.0022, 0.912], ["O", 0.3054, 0.3125, 0.9125], ["Ti", 0.3031, 0.9138, 0.8701], ["Ga", 0.9811, 0.0771, 0.8787], ["Ti", 0.9468, 0.703, 0.8612], ["O", 0.6394, 0.4469, 0.786], ["O", 0.6964, 0.3398, 0.6825], ["O", 0.5015, 0.014, 0.6803], ["O", 0.6928, 0.8468, 0.9621], ["Ti", 0.8211, 0.9858, 0.9356], ["Ga", 0.0038, 0.3583, 0.9299], ["O", 0.3325, 0.1756, 0.683], ["O", 0.0036, 0.1824, 0.9163], ["O", 0.8153, 0.1561, 0.6812], ["O", 0.0352, 0.5628, 0.7817], ["Ti", 0.349, 0.0129, 0.9329], ["O", 0.5176, 0.0976, 0.733], ["Ga", 0.6729, 0.1659, 0.7037], ["Ga", 0.1643, 0.1854, 0.9407], ["O", 0.3018, 0.1398, 0.9613], ["O", 0.9117, 0.7049, 0.7815], ["Ti", 0.3279, 0.2395, 0.8749], ["O", 0.379, 0.4798, 0.798], ["O", 0.6745, 0.3208, 0.9621], ["O", 0.9396, 0.6598, 0.9014], ["O", 0.4484, 0.4195, 0.8566], ["Ti", 0.5582, 0.5473, 0.7727], ["Ti", 0.7562, 0.8717, 0.828], ["O", 0.2851, 0.1855, 0.7898], ["O", 0.0, 0.504, 0.9601], ["Ti", 0.3531, 0.5321, 0.9341], ["O", 0.8408, 0.6674, 0.9623], ["O", 0.5195, 0.074, 0.7937], ["O", 0.8309, 0.3141, 0.9109], ["O", 0.5993, 0.8929, 0.7443], ["O", 0.3272, 0.6478, 0.962], ["O", 0.1874, 0.9596, 0.7364], ["O", 0.0006, 0.5164, 0.6798], ["Ti", 0.6513, 0.0521, 0.7693], ["Ti", 0.9538, 0.3684, 0.7577], ["O", 0.3254, 0.6079, 0.8484], ["O", 0.4722, 0.5002, 0.9611], ["O", 0.1114, 0.4688, 0.7323], ["O", 0.1556, 0.178, 0.8589], ["O", 0.0558, 0.2897, 0.7867], ["Ti", 0.8602, 0.5304, 0.7053], ["O", 0.6533, 0.6537, 0.7386], ["O", 0.3986, 0.416, 0.7438]]}, "definitions": "The barrier for holes is the channel's valence edge less the insulator's, and that for electrons is the insulator's conduction edge less the channel's. By our own rule, the glass's valence edge passes over one filled level for every 20 anions, which in oxides usually puts it 0.2 to 0.7 eV under the highest, and with nitrogen can put it further. Its conduction edge passes over up to as many empty levels that are spread over fewer than ten atoms.", "run_times": ["r²SCAN and HSE06 on the channel's crystal (8 atoms): 8 s on 16 vCPUs (Intel Xeon).", "melt, quench and vibrations of the glass with PET-MAD, 6 runs (116 atoms): 2,723 to 2,980 s each on 4 vCPUs (AMD EPYC).", "r²SCAN relaxation of the glass in the DFT code, 6 runs (116 atoms): 163 to 1,344 s each on 16 vCPUs (AMD EPYC).", "levels of the glass in the DFT code, once with HSE06 and twice with dielectric-dependent PBE0, 6 runs (116 atoms): 419 to 991 s each on 16 vCPUs (AMD EPYC, Intel Xeon).", "melt and quench of the insulator on the channel with PET-MAD, 10 runs (267 atoms): 665 to 1,457 s each on 16 vCPUs (AMD EPYC, Intel Xeon).", "r²SCAN relaxation of the stack in the DFT code, 10 runs (363 atoms): 190 to 359 s each on 16 vCPUs (AMD EPYC, Intel Xeon)."]}